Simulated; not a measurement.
{"formula": "BaSrInNbO6", "space_group": "F-43m", "property": "lattice thermal conductivity", "of": {"temperature_K": 300}, "method": {"name": "harmonic phonons by finite displacements in r²SCAN", "program": "Our DFT code for the forces and phonopy 4.13 for the interpolation, with our own scripts for the force constants and sums", "known_error": "In our tests of r²SCAN, 11 of 136 crystals with a measured structure had an imaginary mode, and in 7 crystals whose lowest mode was at 20i to 73i cm⁻¹, VASP's lay within 9 cm⁻¹ of it."}, "notes": ["The remaining notes are on the crystal's structure and ground state.", "In a wide-gap oxide of Ti, V, Nb, Ta, Mo or W, the gap in r²SCAN is typically 0 to 15% below the measured edge of absorption, by our tests."], "caution": "Some of these results are doubtful; see the notes after them.", "values": {"conductivity_W_per_m_K": null}, "structure": {"cell": {"a": 8.243}, "sites": [["Ba", "4a", 0, 0, 0], ["Sr", "4b", 0.5, 0.5, 0.5], ["In", "4c", 0.25, 0.25, 0.25], ["Nb", "4d", 0.75, 0.75, 0.75], ["O", "24g", 0.5096, 0.25, 0.25]], "relaxed_in": "r²SCAN", "starting_structure": "a calculated one from the Materials Project"}, "ground_state": {"method": "r²SCAN", "program": "our DFT code", "energy_above_hull_meV_per_atom": 23, "magnetic_order": "none"}, "notes_on_the_results": {"notes": ["No conductivity was calculated, since the Boltzmann equation needs every phonon to be real.", "There are imaginary modes at 8 of the 8 wavevectors that were calculated. The lowest calculated mode is 123i cm⁻¹ at Γ. It has 100% of its kinetic energy on O. O moves furthest. So the crystal would distort at 0 K, unless zero-point motion prevents it. Heat can make such a structure stable, which harmonic phonons can't show."]}, "run_times": {"this_property": ["Our DFT code, r²SCAN single point, 20 runs: from 8 s (10 atoms, 4×4×4 k-mesh) to 22 s (20 atoms, 32 k-points) on 4 vCPUs (AMD EPYC), summing to 5.3 min.", "Our DFT code, r²SCAN single point, 44 runs (40 atoms, 16 k-points): 10 to 17 s each on 16 vCPUs (AMD EPYC), summing to 10 min.", "Our DFT code, r²SCAN DFPT permittivity and Born charges with their ground state (10 atoms, 4×4×4 k-mesh, further k-points of its own for the field's response): 13 s on 4 vCPUs (Intel Xeon 6975P-C).", "phonopy, phonon spectrum and thermal properties from given force constants (10 atoms): 2 s on 4 vCPUs (AMD EPYC).", "phonopy, phonon density of states from given force constants (10 atoms): 2 s on 4 vCPUs (AMD EPYC).", "Together these used 3.1 vCPU-hours."]}}